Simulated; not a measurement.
{"film": "borophosphosilicate glass with three B and two P to 14 Si", "gas": "NH₃", "bond": "P=O", "reaction": "P=O + NH₃ → P(NH₂)–OH, an addition that leaves a single bond", "method": "Plane-wave PAW DFT in VASP 6.6.1, at Γ, in fixed periodic cells with one molecule and no spin. The learned potential PET-MAD, with D3(BJ), proposed paths from each bond's roomiest sides, chose the bonds that DFT repeats, and chose the optimiser's steps. r²SCAN+rVV10 converged every minimum and saddle on its own forces at 400 eV, and relaxed down both sides of each saddle. Vibrations, and the energies that an outcome or a doubt quotes, are also at those settings. The other energies are single points at those structures, at 600 eV and with harder PAW datasets for most non-metals, in r²SCAN+rVV10, r²SCAN, rev-vdW-DF2 and PBE0-D3(BJ), of which the last three may prefer other structures. The top and the products were also tried as a triplet and with opposed spins, in r²SCAN+rVV10.", "cells": "The film is modelled by 5 periodic cells, with no surface, which were chosen from 12 for a low energy and a wide gap. Each was built from chosen groups, with no dangling bond, by Wooten, Winer and Weaire's bond switching on our own rough springs, at a chosen 2.18 g/cm³, so its chemistry is assumed, and a deposited film has more defects. The learned potential PET-MAD-S 1.6 then relaxed each, with or without a brief anneal, and kept whichever of 40 or more local disturbances lowered it, and r²SCAN+rVV10 relaxed it to zero stress. This record uses 5 of them, with their atoms relaxed again in VASP.", "atoms_in_a_cell": {"Si": 28, "B": 6, "P": 4, "O": 75}, "check_against_measurements": "These reactions missed our check against the literature, which is thin, and covers only H₂O and H₂ at Si–O, Ge–O, Si–Si and Si–N. With zero-point energies, r²SCAN+rVV10's lowest energies of reaction were 0.5 to 1.6 eV under four measured enthalpies, in silica, a sodium silicate and amorphous silicon, with one sign right. That mean error of 1.1 eV, or 530% of their size, misses both our first mark of 35% and the looser 0.3 eV that replaced it. Looking afterwards, we found each measured value between our lowest and typical ones, so these quickly made cells' most strained bonds are probably weaker than those that such measurements see. Only two of three measured orders were right, as H₂ came out harder to free from silicon than from its nitride. Two barriers met their mark of 25% on average, which says little: H₂'s release from silicon was 36% too high, and SiO₂'s typical barrier for H₂O matched a value that a model only extrapolates from the growth of cracks.", "known_errors": "In 14 such reactions of small molecules, all four functionals put the top too low against CCSD(T), by 0.16 to 0.23 eV on average (12 to 18%). So their agreement doesn't bound the error, and a rate may be 10³ to 10⁴ times too high at 25 °C, though tunnelling would raise the true one. Their energies of reaction were 0.03 to 0.05 eV off (4 to 8%). At 26 bonds in films, none of them a sulphide or selenide, our second DFT code agreed in r²SCAN+rVV10 to about 0.01 eV (1 to 2%). So did a 2×2×2 mesh, but for In₂O₃ and silicon's Si–Si, where it was 0.05 to 0.08 eV higher (3 to 13%). The search can miss the molecule's lowest pose near a bond, which leaves a barrier too low. The rest is by the learned potential. In a cell twice as wide, tops moved by 0.05 eV on average (3%) and products by 0.08 eV (13%), mostly down. The choice of random bonds leaves a typical value unsure by about 0.2 eV (11% of a top, and 27% of an energy of reaction), and a lowest value depends on these cells' few most strained bonds. In eight cases of silicon's compounds with no metal, a search with twice the effort moved no lowest or median top or energy of reaction by over 0.07 eV (7% of their mean size).", "definitions": "The molecule H–Y splits across one of the film's bonds M–X, to give M–Y and X–H. Here M is P, X is O, and Y is the molecule's N. Energies over the free gas include the strain of making room in a cell of fixed volume, which a surface would spare, and which can outweigh the bonds' own energies in a dense film or for a large molecule. The molecule reacts alone, inside the film. A second molecule, a surface, a charge or a radical can lower the barrier greatly. Other reactions, as where H goes to an atom that isn't bonded to M, weren't searched, and may be easier or end lower. These products too may lie lower once they have moved further apart. The top is the path's highest saddle, and the barrier counts from the lowest minimum found before it, which is usually the intact molecule near the bond or bound to M. Its way through the film to that minimum isn't included, and may be the slower step. The potential also proposed other forms of the molecule and of the products near the path's two ends, and the ways between those and the path weren't followed. The energy of reaction is that of the products' lowest form found. Where the film relaxed lower once the gas was taken away, energies count from that. Rates are for one bond, by harmonic transition-state theory, with no tunnelling or back reaction. Only the molecule, M, X and X's own H vibrate, none more softly than 60 cm⁻¹. A prefactor goes with the barrier as given, and so holds the zero-point term. The rate at 1 bar is the rate once there times the chance that a molecule is there, in equilibrium with an ideal gas, and free energies have each gas at 1 bar. The film needn't last at these temperatures.", "search": "The cells have 20 such bonds. The potential searched 20 at random. At the random ones it found a saddle at 20. Those counts aren't DFT's. The additions with which this gas's paths at P–O begin were tried too. The run times include the searches at P–O, for this gas and for like ones, and count these tries among those from other gases' saddles. A bond's products may be those of another path there, with Y on another side of P.", "summary_eV": {"the lowest top over the free gas": {"r²SCAN+rVV10": 0.65, "r²SCAN": 0.92, "rev-vdW-DF2": 0.8, "PBE0-D3(BJ)": 0.63, "note": "M and X stay bonded."}, "the barrier at the bond with the lowest top": {"r²SCAN+rVV10": 1.33, "r²SCAN": 1.34, "rev-vdW-DF2": 1.3, "PBE0-D3(BJ)": 1.35, "note": "M and X stay bonded."}, "the lowest energy of reaction": {"r²SCAN+rVV10": 0.21, "r²SCAN": 0.49, "rev-vdW-DF2": 0.37, "PBE0-D3(BJ)": 0.16, "note": "It leaves out lower products in which X has left M. M and X stay bonded."}, "a typical top over the free gas": {"r²SCAN+rVV10": 1.25, "r²SCAN": 1.51, "rev-vdW-DF2": 1.26, "PBE0-D3(BJ)": 1.29, "note": "It's over 3 bonds. M and X stay bonded at 3 of them."}, "a typical barrier": {"r²SCAN+rVV10": 1.92, "r²SCAN": 1.93, "rev-vdW-DF2": 1.89, "PBE0-D3(BJ)": 1.92, "note": "It's over 3 bonds. M and X stay bonded at 3 of them."}, "a typical energy of reaction": {"r²SCAN+rVV10": 0.4, "r²SCAN": 0.65, "rev-vdW-DF2": 0.45, "PBE0-D3(BJ)": 0.4, "note": "It's over 3 bonds. M and X stay bonded at 3 of them."}}, "methods_agree_on": {"the sign of the lowest energy of reaction": true, "the sign of a typical energy of reaction": true, "the order of the bonds' tops": true, "the order of their energies of reaction": true}, "bonds": [{"cell": 1, "atoms_M_and_X": [36, 111], "chosen_for": "being typical", "outcome": "The path has one saddle. The molecule rests on another atom than M, and the barrier includes its move from there, where it may split more easily. The products' lowest form is 0.41 eV under the path's own end. M and X stay bonded in the products.", "over_the_free_gas_and_the_bare_film_eV": {"before the top": {"r²SCAN+rVV10": -0.95, "r²SCAN": -0.69, "rev-vdW-DF2": -0.94, "PBE0-D3(BJ)": -0.89}, "top": {"r²SCAN+rVV10": 1.26, "r²SCAN": 1.51, "rev-vdW-DF2": 1.19, "PBE0-D3(BJ)": 1.34}, "products": {"r²SCAN+rVV10": 0.36, "r²SCAN": 0.62, "rev-vdW-DF2": 0.36, "PBE0-D3(BJ)": 0.41}}, "barrier_eV": {"r²SCAN+rVV10": 2.21, "r²SCAN": 2.2, "rev-vdW-DF2": 2.13, "PBE0-D3(BJ)": 2.23}, "r²SCAN+rVV10": {"zero-point_energies_to_add_eV": {"before the top": 0.18, "top": -0.02, "products": 0.13}, "top's_imaginary_wavenumber_with_the_rest_of_the_film_held_per_cm": 1197, "bare_film": {"M's_neighbours_Å": "O 1.45, O 1.57, O 1.57, O 1.58", "X's_neighbours_Å": "P 1.45", "distances_Å": {"M–X": 1.45}, "Bader_charges": {"M": 3.77, "X": -1.46}, "gap_at_Γ_eV": {"r²SCAN+rVV10": 5.78, "PBE0-D3(BJ)": 7.81}}, "before the top": {"distances_Å": {"M–X": 1.46, "M–Y": 3.06, "Y–H": 1.03, "X–H": 2.48}, "Bader_charges": {"M": 3.77, "X": -1.48, "Y": -1.37, "H": 0.49}, "Y's_neighbours_Å": "H 1.02, H 1.02, H 1.03, B 1.66", "other_bonds_changed": {"made": {"B–N(Y)": 1}}, "gap_at_Γ_eV": {"r²SCAN+rVV10": 5.56, "PBE0-D3(BJ)": 7.58}}, "top": {"distances_Å": {"M–X": 1.56, "M–Y": 1.95, "Y–H": 1.33, "X–H": 1.19}, "Bader_charges": {"M": 3.69, "X": -1.4, "Y": -1.38, "H": 0.58}, "gap_at_Γ_eV": {"r²SCAN+rVV10": 4.79, "PBE0-D3(BJ)": 6.73}}, "products": {"distances_Å": {"M–X": 1.64, "M–Y": 1.64, "Y–H": 3.15, "X–H": 0.97}, "Bader_charges": {"M": 3.75, "X": -1.42, "Y": -1.58, "H": 0.65}, "Y's_neighbours_Å": "H 1.01, H 1.01, P 1.64", "gap_at_Γ_eV": {"r²SCAN+rVV10": 5.26, "PBE0-D3(BJ)": 7.25}}, "atoms_about_M_at_the_top_Å": "P(M) 0.00 0.00 0.00; O(X) -0.02 -0.75 -1.37; O 0.59 -0.70 1.29; O -0.78 1.33 0.43; O 1.38 0.81 -0.35; H(H) -0.97 -1.32 -0.96; N(Y) -1.61 -1.09 0.19; H -1.67 -1.72 0.98; H -2.51 -0.64 0.05; B -1.99 1.93 0.24; B 1.91 -2.91 -2.00; O -1.83 -2.41 -3.54", "rates": {"25 °C": {"log10_prefactor_per_s": 16.2, "log10_rate_once_there_per_s": -21.2, "log10_rate_at_1_bar_per_s": -21.2, "its_range_over_the_methods": [-21.4, -19.7], "free_energy_of_reaction_eV": 0.95}, "400 °C": {"log10_prefactor_per_s": 14.8, "log10_rate_once_there_per_s": -1.8, "log10_rate_at_1_bar_per_s": -4.3, "its_range_over_the_methods": [-6.2, -3.7], "free_energy_of_reaction_eV": 1.57}, "900 °C": {"log10_prefactor_per_s": 14.4, "log10_rate_once_there_per_s": 4.9, "log10_rate_at_1_bar_per_s": -0.1, "its_range_over_the_methods": [-1.2, 0.2], "free_energy_of_reaction_eV": 2.34}}}}, {"cell": 1, "atoms_M_and_X": [37, 112], "chosen_for": "a low top", "outcome": "The path has one saddle. The molecule rests on another atom than M, and the barrier includes its move from there, where it may split more easily. With the rest of the film held, the reacting atoms have no unstable vibration at the top, so their softest stands in for it, and any rate is rougher. The products' lowest form is 0.28 eV under the path's own end. M and X stay bonded in the products.", "over_the_free_gas_and_the_bare_film_eV": {"before the top": {"r²SCAN+rVV10": -0.5, "r²SCAN": -0.25, "rev-vdW-DF2": -0.46, "PBE0-D3(BJ)": -0.44}, "top": {"r²SCAN+rVV10": 0.88, "r²SCAN": 1.15, "rev-vdW-DF2": 0.81, "PBE0-D3(BJ)": 0.97}, "products": {"r²SCAN+rVV10": 0.47, "r²SCAN": 0.74, "rev-vdW-DF2": 0.38, "PBE0-D3(BJ)": 0.53}}, "barrier_eV": {"r²SCAN+rVV10": 1.38, "r²SCAN": 1.39, "rev-vdW-DF2": 1.26, "PBE0-D3(BJ)": 1.41}, "r²SCAN+rVV10": {"zero-point_energies_to_add_eV": {"before the top": 0.17, "top": 0.11, "products": 0.16}, "bare_film": {"M's_neighbours_Å": "O 1.45, O 1.57, O 1.58, O 1.58", "X's_neighbours_Å": "P 1.45", "distances_Å": {"M–X": 1.45}, "Bader_charges": {"M": 3.75, "X": -1.46}, "gap_at_Γ_eV": {"r²SCAN+rVV10": 5.78, "PBE0-D3(BJ)": 7.81}}, "before the top": {"distances_Å": {"M–X": 1.46, "M–Y": 3.09, "Y–H": 1.03, "X–H": 2.3}, "Bader_charges": {"M": 3.75, "X": -1.48, "Y": -1.32, "H": 0.48}, "Y's_neighbours_Å": "H 1.02, H 1.02, H 1.03, Si 1.98", "other_bonds_changed": {"made": {"Si–N(Y)": 1}}, "gap_at_Γ_eV": {"r²SCAN+rVV10": 5.72, "PBE0-D3(BJ)": 7.76}}, "top": {"distances_Å": {"M–X": 1.57, "M–Y": 2.34, "Y–H": 2.31, "X–H": 0.97}, "Bader_charges": {"M": 3.7, "X": -1.4, "Y": -1.5, "H": 0.67}, "other_bonds_changed": {"made": {"Si–N(Y)": 1}}, "gap_at_Γ_eV": {"r²SCAN+rVV10": 5.3, "PBE0-D3(BJ)": 7.21}}, "products": {"distances_Å": {"M–X": 1.58, "M–Y": 1.87, "Y–H": 3.34, "X–H": 0.98}, "Bader_charges": {"M": 3.69, "X": -1.41, "Y": -1.55, "H": 0.67}, "Y's_neighbours_Å": "H 1.02, H 1.02, P 1.87, Si 1.94", "other_bonds_changed": {"made": {"Si–N(Y)": 1}}, "gap_at_Γ_eV": {"r²SCAN+rVV10": 5.71, "PBE0-D3(BJ)": 7.74}}, "atoms_about_M_at_the_top_Å": "P(M) 0.00 0.00 0.00; O 0.65 -0.91 1.06; O -1.47 -0.29 -0.46; O(X) 0.38 1.52 -0.05; O 0.85 -0.44 -1.25; H(H) -0.09 2.05 0.61; N(Y) -0.87 0.49 2.12; B 1.43 -1.71 -1.39; H -1.62 -0.20 2.19; Si 0.74 -0.17 2.70; Si -2.70 0.74 -0.91; H -1.21 1.33 2.58; O 1.16 1.37 3.19; O 0.18 -1.06 3.96", "rates": {"25 °C": {"log10_prefactor_per_s": 13.5, "log10_rate_once_there_per_s": -9.8, "log10_rate_at_1_bar_per_s": -12.0, "its_range_over_the_methods": [-16.5, -10.8], "free_energy_of_reaction_eV": 1.11}, "400 °C": {"log10_prefactor_per_s": 13.0, "log10_rate_once_there_per_s": 2.7, "log10_rate_at_1_bar_per_s": -3.0, "its_range_over_the_methods": [-5.0, -2.5], "free_energy_of_reaction_eV": 1.78}, "900 °C": {"log10_prefactor_per_s": 12.9, "log10_rate_once_there_per_s": 7.0, "log10_rate_at_1_bar_per_s": 0.3, "its_range_over_the_methods": [-0.9, 0.6], "free_energy_of_reaction_eV": 2.64}}}, "doubts": ["Some of these results are doubtful; see the notes after them."], "notes_on_the_results": {"doubts": ["The path's stretches weren't all joined by saddles' own descents, so it may have a further hump.", "The path's own end is only 0.11 eV under its top, so the way on to the products' lowest form may pass higher."]}}, {"cell": 2, "atoms_M_and_X": [38, 113], "chosen_for": "being typical", "outcome": "The path has one saddle. The molecule rests on another atom than M, and the barrier includes its move from there, where it may split more easily. M and X stay bonded in the products.", "over_the_free_gas_and_the_bare_film_eV": {"before the top": {"r²SCAN+rVV10": -0.56, "r²SCAN": -0.33, "rev-vdW-DF2": -0.52, "PBE0-D3(BJ)": -0.55}, "top": {"r²SCAN+rVV10": 1.19, "r²SCAN": 1.44, "rev-vdW-DF2": 1.19, "PBE0-D3(BJ)": 1.24}, "products": {"r²SCAN+rVV10": 0.48, "r²SCAN": 0.74, "rev-vdW-DF2": 0.57, "PBE0-D3(BJ)": 0.49}}, "barrier_eV": {"r²SCAN+rVV10": 1.75, "r²SCAN": 1.77, "rev-vdW-DF2": 1.72, "PBE0-D3(BJ)": 1.8}, "r²SCAN+rVV10": {"zero-point_energies_to_add_eV": {"before the top": 0.15, "top": 0.0, "products": 0.12}, "top's_imaginary_wavenumber_with_the_rest_of_the_film_held_per_cm": 1274, "bare_film": {"M's_neighbours_Å": "O 1.46, O 1.56, O 1.57, O 1.57", "X's_neighbours_Å": "P 1.46", "distances_Å": {"M–X": 1.46}, "Bader_charges": {"M": 3.76, "X": -1.46}, "gap_at_Γ_eV": {"r²SCAN+rVV10": 5.71, "PBE0-D3(BJ)": 7.73}}, "before the top": {"distances_Å": {"M–X": 1.46, "M–Y": 3.08, "Y–H": 1.03, "X–H": 2.29}, "Bader_charges": {"M": 3.76, "X": -1.48, "Y": -1.31, "H": 0.48}, "Y's_neighbours_Å": "H 1.02, H 1.03, H 1.03, Si 2.09", "other_bonds_changed": {"made": {"Si–N(Y)": 1}}, "gap_at_Γ_eV": {"r²SCAN+rVV10": 5.5, "PBE0-D3(BJ)": 7.52}}, "top": {"distances_Å": {"M–X": 1.56, "M–Y": 1.9, "Y–H": 1.34, "X–H": 1.2}, "Bader_charges": {"M": 3.69, "X": -1.41, "Y": -1.4, "H": 0.58}, "gap_at_Γ_eV": {"r²SCAN+rVV10": 4.84, "PBE0-D3(BJ)": 6.77}}, "products": {"distances_Å": {"M–X": 1.6, "M–Y": 1.73, "Y–H": 2.25, "X–H": 0.97}, "Bader_charges": {"M": 3.71, "X": -1.39, "Y": -1.5, "H": 0.65}, "Y's_neighbours_Å": "H 1.02, H 1.02, P 1.73", "gap_at_Γ_eV": {"r²SCAN+rVV10": 4.8, "PBE0-D3(BJ)": 6.77}}, "rates": {"25 °C": {"log10_prefactor_per_s": 15.4, "log10_rate_once_there_per_s": -14.2, "log10_rate_at_1_bar_per_s": -15.0, "its_range_over_the_methods": [-19.3, -15.0], "free_energy_of_reaction_eV": 1.07}, "400 °C": {"log10_prefactor_per_s": 14.2, "log10_rate_once_there_per_s": 1.0, "log10_rate_at_1_bar_per_s": -3.9, "its_range_over_the_methods": [-5.9, -3.9], "free_energy_of_reaction_eV": 1.71}, "900 °C": {"log10_prefactor_per_s": 13.8, "log10_rate_once_there_per_s": 6.3, "log10_rate_at_1_bar_per_s": 0.0, "its_range_over_the_methods": [-1.1, 0.0], "free_energy_of_reaction_eV": 2.5}}}}, {"cell": 3, "atoms_M_and_X": [35, 110], "chosen_for": "a low top", "outcome": "The path has one saddle. The molecule rests on another atom than M, and the barrier includes its move from there, where it may split more easily. M and X stay bonded in the products.", "over_the_free_gas_and_the_bare_film_eV": {"before the top": {"r²SCAN+rVV10": -0.68, "r²SCAN": -0.42, "rev-vdW-DF2": -0.5, "PBE0-D3(BJ)": -0.71}, "top": {"r²SCAN+rVV10": 0.65, "r²SCAN": 0.92, "rev-vdW-DF2": 0.8, "PBE0-D3(BJ)": 0.63}, "products": {"r²SCAN+rVV10": 0.21, "r²SCAN": 0.49, "rev-vdW-DF2": 0.37, "PBE0-D3(BJ)": 0.16}}, "barrier_eV": {"r²SCAN+rVV10": 1.33, "r²SCAN": 1.34, "rev-vdW-DF2": 1.3, "PBE0-D3(BJ)": 1.35}, "r²SCAN+rVV10": {"zero-point_energies_to_add_eV": {"before the top": 0.23, "top": 0.12, "products": 0.18}, "top's_imaginary_wavenumber_with_the_rest_of_the_film_held_per_cm": 307, "bare_film": {"M's_neighbours_Å": "O 1.45, O 1.56, O 1.56, O 1.58", "X's_neighbours_Å": "P 1.45", "distances_Å": {"M–X": 1.45}, "Bader_charges": {"M": 3.77, "X": -1.46}, "gap_at_Γ_eV": {"r²SCAN+rVV10": 5.61, "PBE0-D3(BJ)": 7.63}}, "before the top": {"distances_Å": {"M–X": 1.46, "M–Y": 3.07, "Y–H": 1.03, "X–H": 1.83}, "Bader_charges": {"M": 3.79, "X": -1.48, "Y": -1.41, "H": 0.52}, "Y's_neighbours_Å": "H 1.02, H 1.02, H 1.03, B 1.59", "other_bonds_changed": {"made": {"B–N(Y)": 1}}, "gap_at_Γ_eV": {"r²SCAN+rVV10": 5.72, "PBE0-D3(BJ)": 7.76}}, "top": {"distances_Å": {"M–X": 1.52, "M–Y": 2.76, "Y–H": 1.84, "X–H": 1.02}, "Bader_charges": {"M": 3.84, "X": -1.47, "Y": -1.52, "H": 0.71}, "other_bonds_changed": {"made": {"B–N(Y)": 1}}, "gap_at_Γ_eV": {"r²SCAN+rVV10": 4.19, "PBE0-D3(BJ)": 6.12}}, "products": {"distances_Å": {"M–X": 1.56, "M–Y": 1.93, "Y–H": 2.23, "X–H": 1.01}, "Bader_charges": {"M": 3.74, "X": -1.44, "Y": -1.52, "H": 0.69}, "Y's_neighbours_Å": "H 1.02, H 1.02, B 1.65, P 1.93", "other_bonds_changed": {"made": {"B–N(Y)": 1}}, "gap_at_Γ_eV": {"r²SCAN+rVV10": 5.66, "PBE0-D3(BJ)": 7.7}}, "atoms_about_M_at_the_top_Å": "P(M) 0.00 0.00 0.00; O -0.89 -1.22 0.18; O -0.07 0.42 -1.46; O 1.42 -0.50 0.25; O(X) -0.58 1.03 0.96; H(H) -0.11 1.93 0.82; N(Y) 1.39 2.37 -0.15; H 2.21 1.84 -0.44; Si -0.48 -0.15 -2.93; H 1.62 2.83 0.73; O -0.79 -0.57 3.42; B 1.18 3.46 -1.21; O -0.28 3.66 1.37; O -0.20 3.53 -1.72; O -1.32 2.09 3.44; O 2.05 3.12 -2.34; O 1.54 4.79 -0.66; O 4.05 3.17 0.67", "rates": {"25 °C": {"log10_prefactor_per_s": 14.4, "log10_rate_once_there_per_s": -8.0, "log10_rate_at_1_bar_per_s": -8.5, "its_range_over_the_methods": [-12.9, -8.5], "free_energy_of_reaction_eV": 0.87}, "400 °C": {"log10_prefactor_per_s": 13.6, "log10_rate_once_there_per_s": 3.7, "log10_rate_at_1_bar_per_s": -1.6, "its_range_over_the_methods": [-3.6, -1.5], "free_energy_of_reaction_eV": 1.57}, "900 °C": {"log10_prefactor_per_s": 13.4, "log10_rate_once_there_per_s": 7.7, "log10_rate_at_1_bar_per_s": 0.9, "its_range_over_the_methods": [-0.3, 0.9], "free_energy_of_reaction_eV": 2.48}}}}, {"cell": 5, "atoms_M_and_X": [37, 112], "chosen_for": "low products", "outcome": "The path has one saddle. The barrier counts from another minimum of the molecule's, which lies 2.53 eV under the path's start. The molecule rests on another atom than M, and the barrier includes its move from there, where it may split more easily. The products' lowest form is 0.67 eV under the path's own end. M and X are still bonded at the path's end, so any barrier to their parting isn't included.", "over_the_free_gas_and_the_bare_film_eV": {"before the top": {"r²SCAN+rVV10": -1.47, "r²SCAN": -1.23, "rev-vdW-DF2": -1.36, "PBE0-D3(BJ)": -1.51}, "top": {"r²SCAN+rVV10": 1.96, "r²SCAN": 2.22, "rev-vdW-DF2": 2.01, "PBE0-D3(BJ)": 1.99}}, "barrier_eV": {"r²SCAN+rVV10": 3.43, "r²SCAN": 3.45, "rev-vdW-DF2": 3.37, "PBE0-D3(BJ)": 3.49}, "r²SCAN+rVV10": {"zero-point_energies_to_add_eV": {"before the top": 0.2, "top": 0.03, "products": 0.12}, "top's_imaginary_wavenumber_with_the_rest_of_the_film_held_per_cm": 1228, "bare_film": {"M's_neighbours_Å": "O 1.46, O 1.55, O 1.58, O 1.58", "X's_neighbours_Å": "P 1.46", "distances_Å": {"M–X": 1.46}, "Bader_charges": {"M": 3.76, "X": -1.47}, "gap_at_Γ_eV": {"r²SCAN+rVV10": 5.77, "PBE0-D3(BJ)": 7.78}}, "before the top": {"distances_Å": {"M–X": 1.46, "M–Y": 3.81, "Y–H": 1.04, "X–H": 1.84}, "Bader_charges": {"M": 3.78, "X": -1.48, "Y": -1.42, "H": 0.51}, "Y's_neighbours_Å": "H 1.02, H 1.03, H 1.04, B 1.61", "other_bonds_changed": {"made": {"B–N(Y)": 1}}, "gap_at_Γ_eV": {"r²SCAN+rVV10": 5.59, "PBE0-D3(BJ)": 7.6}}, "top": {"distances_Å": {"M–X": 1.57, "M–Y": 1.85, "Y–H": 1.33, "X–H": 1.18}, "Bader_charges": {"M": 3.72, "X": -1.42, "Y": -1.46, "H": 0.58}, "gap_at_Γ_eV": {"r²SCAN+rVV10": 5.18, "PBE0-D3(BJ)": 7.11}}, "products": {"distances_Å": {"M–X": 3.1, "M–Y": 1.61, "Y–H": 2.93, "X–H": 0.97}, "Bader_charges": {"M": 3.73, "X": -1.43, "Y": -1.68, "H": 0.61}, "Y's_neighbours_Å": "H 1.01, H 1.02, P 1.61", "other_bonds_changed": {"made": {"B–O(X)": 1}}, "gap_at_Γ_eV": {"r²SCAN+rVV10": 5.49, "PBE0-D3(BJ)": 7.56}}, "atoms_about_M_at_the_top_Å": "P(M) 0.00 0.00 0.00; O(X) 0.08 -0.16 -1.56; O 1.35 0.02 0.83; O -1.28 0.39 0.88; O -0.24 -1.60 0.27; N(Y) 0.22 1.77 -0.50; H(H) 0.16 1.02 -1.60; H 1.17 2.04 -0.30; H -0.47 2.45 -0.20; B -0.16 -2.71 -0.52; Si 1.82 0.28 2.36; O -0.43 -2.79 -1.84; O -2.00 -0.92 -3.00; Si -0.73 -1.92 -3.16; O 2.99 2.60 -0.56; O 0.60 -1.29 -3.83; O 1.29 4.34 0.12", "rates": {"25 °C": {"log10_prefactor_per_s": 15.8, "log10_rate_once_there_per_s": -42.2, "log10_rate_at_1_bar_per_s": -42.2, "its_range_over_the_methods": [-43.3, -41.2]}, "400 °C": {"log10_prefactor_per_s": 14.5, "log10_rate_once_there_per_s": -11.2, "log10_rate_at_1_bar_per_s": -11.2, "its_range_over_the_methods": [-12.2, -11.0]}, "900 °C": {"log10_prefactor_per_s": 14.1, "log10_rate_once_there_per_s": -0.6, "log10_rate_at_1_bar_per_s": -3.7, "its_range_over_the_methods": [-4.9, -3.7]}}}}, {"cell": 5, "atoms_M_and_X": [38, 113], "chosen_for": "being typical", "outcome": "The path has one saddle. The barrier counts from another minimum of the molecule's, which lies 0.49 eV under the path's start. The molecule rests on another atom than M, and the barrier includes its move from there, where it may split more easily. The products' lowest form is 0.27 eV under the path's own end. M and X stay bonded in the products.", "over_the_free_gas_and_the_bare_film_eV": {"before the top": {"r²SCAN+rVV10": -0.5, "r²SCAN": -0.25, "rev-vdW-DF2": -0.45, "PBE0-D3(BJ)": -0.44}, "top": {"r²SCAN+rVV10": 1.31, "r²SCAN": 1.56, "rev-vdW-DF2": 1.39, "PBE0-D3(BJ)": 1.29}, "products": {"r²SCAN+rVV10": 0.34, "r²SCAN": 0.6, "rev-vdW-DF2": 0.41, "PBE0-D3(BJ)": 0.29}}, "barrier_eV": {"r²SCAN+rVV10": 1.81, "r²SCAN": 1.81, "rev-vdW-DF2": 1.84, "PBE0-D3(BJ)": 1.74}, "r²SCAN+rVV10": {"zero-point_energies_to_add_eV": {"before the top": 0.15, "top": 0.09, "products": 0.15}, "top's_imaginary_wavenumber_with_the_rest_of_the_film_held_per_cm": 313, "bare_film": {"M's_neighbours_Å": "O 1.45, O 1.54, O 1.57, O 1.60", "X's_neighbours_Å": "P 1.45", "distances_Å": {"M–X": 1.45}, "Bader_charges": {"M": 3.76, "X": -1.46}, "gap_at_Γ_eV": {"r²SCAN+rVV10": 5.77, "PBE0-D3(BJ)": 7.78}}, "before the top": {"distances_Å": {"M–X": 1.45, "M–Y": 4.52, "Y–H": 1.03, "X–H": 4.94}, "Bader_charges": {"M": 3.75, "X": -1.46, "Y": -1.33, "H": 0.5}, "Y's_neighbours_Å": "H 1.02, H 1.02, H 1.03, Si 2.07", "other_bonds_changed": {"made": {"Si–N(Y)": 1}}, "gap_at_Γ_eV": {"r²SCAN+rVV10": 5.59, "PBE0-D3(BJ)": 7.61}}, "top": {"distances_Å": {"M–X": 1.54, "M–Y": 2.49, "Y–H": 1.76, "X–H": 1.03}, "Bader_charges": {"M": 3.76, "X": -1.44, "Y": -1.59, "H": 0.66}, "other_bonds_changed": {"made": {"Si–N(Y)": 1}}, "gap_at_Γ_eV": {"r²SCAN+rVV10": 4.92, "PBE0-D3(BJ)": 6.83}}, "products": {"distances_Å": {"M–X": 1.58, "M–Y": 1.83, "Y–H": 3.27, "X–H": 0.98}, "Bader_charges": {"M": 3.7, "X": -1.42, "Y": -1.59, "H": 0.67}, "Y's_neighbours_Å": "H 1.02, H 1.02, P 1.83, Si 2.02", "other_bonds_changed": {"made": {"Si–N(Y)": 1}}, "gap_at_Γ_eV": {"r²SCAN+rVV10": 5.76, "PBE0-D3(BJ)": 7.78}}, "atoms_about_M_at_the_top_Å": "P(M) 0.00 0.00 0.00; O -1.32 0.53 0.50; O -0.22 -0.25 -1.50; O(X) 0.59 -1.32 0.54; O 1.11 1.14 0.02; H(H) 0.61 -1.07 1.53; N(Y) 0.05 0.32 2.46; H 0.71 1.09 2.40; Si 0.57 0.48 -2.72; Si -1.68 0.91 2.21; P 2.67 1.22 0.49; H 0.28 -0.08 3.37; O 2.83 1.21 1.93; O -1.31 2.45 2.72; O -0.83 -3.42 1.91; O -2.36 -0.07 3.40; O 1.09 -2.63 3.49; O -0.34 -0.25 5.05", "rates": {"25 °C": {"log10_prefactor_per_s": 13.4, "log10_rate_once_there_per_s": -17.1, "log10_rate_at_1_bar_per_s": -18.9, "its_range_over_the_methods": [-23.3, -18.7], "free_energy_of_reaction_eV": 0.96}, "400 °C": {"log10_prefactor_per_s": 12.8, "log10_rate_once_there_per_s": -0.7, "log10_rate_at_1_bar_per_s": -6.2, "its_range_over_the_methods": [-8.1, -6.1], "free_energy_of_reaction_eV": 1.63}, "900 °C": {"log10_prefactor_per_s": 12.6, "log10_rate_once_there_per_s": 4.8, "log10_rate_at_1_bar_per_s": -1.7, "its_range_over_the_methods": [-2.8, -1.6], "free_energy_of_reaction_eV": 2.47}}}}], "run_times": ["r²SCAN+rVV10 relaxation of the film alone, in VASP, 5 runs (113 atoms): 315 to 996 s each on 16 vCPUs (AMD EPYC, Intel Xeon).", "a search for the reaction's paths with the learned potential PET-MAD and D3(BJ), 25 runs (115 to 117 atoms): 946 to 12,643 s each on 8 vCPUs (AMD EPYC, Intel Xeon).", "a search from other gases' saddles with the learned potential PET-MAD and D3(BJ), 10 runs (117 atoms): 381 to 5,868 s each on 8 vCPUs (AMD EPYC, Intel Xeon).", "a search for the ways between a path's saddles with the learned potential PET-MAD and D3(BJ), 3 runs (117 atoms): 465 to 1,445 s each on 8 vCPUs (AMD EPYC).", "r²SCAN+rVV10 search for the saddle and its two sides, in VASP, with the learned potential PET-MAD choosing the steps, 6 runs (117 atoms): 1,417 to 3,197 s each on 16 vCPUs (AMD EPYC, Intel Xeon).", "r²SCAN+rVV10 relaxation of the products, in VASP, with the learned potential PET-MAD choosing the steps, 6 runs (117 atoms): 217 to 910 s each on 16 vCPUs (AMD EPYC, Intel Xeon).", "r²SCAN+rVV10 relaxation of the film once the gas is taken out, in VASP, with the learned potential PET-MAD choosing the steps, 6 runs (113 atoms): 182 to 510 s each on 16 vCPUs (AMD EPYC).", "single points in r²SCAN+rVV10, then rev-vdW-DF2, then r²SCAN, then PBE0-D3(BJ), in VASP, 23 runs (4 to 117 atoms): 165 to 2,037 s each on 16 vCPUs (AMD EPYC, Intel Xeon).", "r²SCAN+rVV10 vibrations of the reacting atoms, by finite differences, in VASP, 24 runs (113 to 117 atoms): 568 to 4,863 s each on 16 vCPUs (AMD EPYC, Intel Xeon).", "r²SCAN+rVV10 single points with no spin, opposed spins and as a triplet, in VASP, 12 runs (117 atoms): 348 to 2,704 s each on 16 vCPUs (AMD EPYC, Intel Xeon).", "r²SCAN+rVV10 relaxation and vibrations of the free gas, in VASP (4 atoms): 650 s on 16 vCPUs (Intel Xeon)."]}